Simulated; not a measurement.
{"series": "Ions by the loss of Cp from AlCpX2, in the gas", "what_changes": "the ligand X", "about": "These values are gathered from the members' own records, and the series may have further members that aren't given here. A pair of members is compared in the methods that have both. The methods disagree on it if two put it in opposite orders, each by more than any stated margin, and it's otherwise too close to tell if one is within that margin. Signs are counted likewise. A percentage is null where the mean size is within the margin. Agreement between methods doesn't show that they're right.", "quantities": [{"quantity": "the threshold at 0 K of dissociative attachment, with the electron on what is lost, in eV", "methods_and_checks": ["A threshold is the least energy that an electron has to bring for the parts at rest, with no barrier or resonance calculated, and a negative one means that the step gives out energy. Single points in PySCF, in a triple-zeta basis with diffuse functions (quadruple zeta for CCSD(T)), on ωB97X-D3(BJ) structures, with a shared spin–orbit shift and, unless the value is vertical, zero-point energy. A member may never have been made. Each ion has the lowest form that any start reached. Other isomers weren't searched for, and may lie lower. Thresholds of attachment aren't checked against measurements."], "members": [{"member": "e⁻ + AlCpH2 → AlH2 + Cp⁻ (X = H)", "ωB97M-V": 1.72, "PBE0-D3(BJ)": 1.6, "r²SCAN-D4": 1.56, "B2GP-PLYP-D3(BJ)": 1.54, "CCSD(T)": 1.6}, {"member": "e⁻ + AlCpMe2 → AlMe2 + Cp⁻ (X = Me)", "ωB97M-V": 1.73, "PBE0-D3(BJ)": 1.58, "r²SCAN-D4": 1.54, "B2GP-PLYP-D3(BJ)": 1.54, "CCSD(T)": 1.61}, {"member": "e⁻ + AlCpCl2 → AlCl2 + Cp⁻ (X = Cl)", "ωB97M-V": 1.74, "PBE0-D3(BJ)": 1.63, "r²SCAN-D4": 1.55, "B2GP-PLYP-D3(BJ)": 1.57, "CCSD(T)": 1.62}], "agreement": {"margin": 0.05, "all methods": {"on_each_member's_sign": {"agree": 3, "disagree": 0}, "on_each_pair's_order": {"agree": 0, "disagree": 0, "too_close_to_tell": 3}}, "PBE0-D3(BJ) against ωB97M-V": {"on_each_member's_sign": {"agree": 3, "disagree": 0}, "on_each_pair's_order": {"agree": 0, "disagree": 0, "too_close_to_tell": 3}, "mean_difference": -0.127, "mean_absolute_difference_as_percent_of_the_mean_size": 7.3, "mean_absolute_difference_in_changes_between_members_as_percent_of_their_mean_size": null}, "r²SCAN-D4 against ωB97M-V": {"on_each_member's_sign": {"agree": 3, "disagree": 0}, "on_each_pair's_order": {"agree": 0, "disagree": 0, "too_close_to_tell": 3}, "mean_difference": -0.18, "mean_absolute_difference_as_percent_of_the_mean_size": 10.4, "mean_absolute_difference_in_changes_between_members_as_percent_of_their_mean_size": null}, "B2GP-PLYP-D3(BJ) against ωB97M-V": {"on_each_member's_sign": {"agree": 3, "disagree": 0}, "on_each_pair's_order": {"agree": 0, "disagree": 0, "too_close_to_tell": 3}, "mean_difference": -0.18, "mean_absolute_difference_as_percent_of_the_mean_size": 10.4, "mean_absolute_difference_in_changes_between_members_as_percent_of_their_mean_size": null}, "CCSD(T) against ωB97M-V": {"on_each_member's_sign": {"agree": 3, "disagree": 0}, "on_each_pair's_order": {"agree": 0, "disagree": 0, "too_close_to_tell": 3}, "mean_difference": -0.12, "mean_absolute_difference_as_percent_of_the_mean_size": 6.9, "mean_absolute_difference_in_changes_between_members_as_percent_of_their_mean_size": null}}}, {"quantity": "the threshold at 0 K of dissociative ionisation, in eV", "methods_and_checks": ["A threshold is the least energy that an electron has to bring for the parts at rest, with no barrier or resonance calculated, and a negative one means that the step gives out energy. Single points in PySCF, in a triple-zeta basis with diffuse functions (quadruple zeta for CCSD(T)), on ωB97X-D3(BJ) structures, with a shared spin–orbit shift and, unless the value is vertical, zero-point energy. A member may never have been made. Each ion has the lowest form that any start reached. Other isomers weren't searched for, and may lie lower. The check that follows covers only the members that are marked as within it. On 16 measured thresholds of dissociative ionisation (of halomethanes, three hydrides and three carbonyls), ωB97M-V is off by a mean of 0.25 eV (2.1%), which passes the limit of 3% that was set beforehand, as do its trends."], "members": [{"member": "e⁻ + AlCpH2 → AlH2⁺ + Cp + 2 e⁻ (X = H)", "ωB97M-V": 10.47, "PBE0-D3(BJ)": 10.55, "r²SCAN-D4": 10.53, "B2GP-PLYP-D3(BJ)": 10.44, "CCSD(T)": 10.51}, {"member": "e⁻ + AlCpMe2 → AlMe2⁺ + Cp + 2 e⁻ (X = Me)", "ωB97M-V": 9.51, "PBE0-D3(BJ)": 9.51, "r²SCAN-D4": 9.49, "B2GP-PLYP-D3(BJ)": 9.48, "CCSD(T)": 9.59}, {"member": "e⁻ + AlCpCl2 → AlCl2⁺ + Cp + 2 e⁻ (X = Cl)", "ωB97M-V": 11.25, "PBE0-D3(BJ)": 11.3, "r²SCAN-D4": 11.2, "B2GP-PLYP-D3(BJ)": 11.22, "CCSD(T)": 11.25}], "agreement": {"margin": 0.05, "all methods": {"on_each_member's_sign": {"agree": 3, "disagree": 0}, "on_each_pair's_order": {"agree": 3, "disagree": 0}}, "PBE0-D3(BJ) against ωB97M-V": {"on_each_member's_sign": {"agree": 3, "disagree": 0}, "on_each_pair's_order": {"agree": 3, "disagree": 0}, "mean_difference": 0.0433, "mean_absolute_difference_as_percent_of_the_mean_size": 0.4, "mean_absolute_difference_in_changes_between_members_as_percent_of_their_mean_size": 4.6}, "r²SCAN-D4 against ωB97M-V": {"on_each_member's_sign": {"agree": 3, "disagree": 0}, "on_each_pair's_order": {"agree": 3, "disagree": 0}, "mean_difference": -0.00333, "mean_absolute_difference_as_percent_of_the_mean_size": 0.4, "mean_absolute_difference_in_changes_between_members_as_percent_of_their_mean_size": 6.3}, "B2GP-PLYP-D3(BJ) against ωB97M-V": {"on_each_member's_sign": {"agree": 3, "disagree": 0}, "on_each_pair's_order": {"agree": 3, "disagree": 0}, "mean_difference": -0.03, "mean_absolute_difference_as_percent_of_the_mean_size": 0.3, "mean_absolute_difference_in_changes_between_members_as_percent_of_their_mean_size": 0.0}, "CCSD(T) against ωB97M-V": {"on_each_member's_sign": {"agree": 3, "disagree": 0}, "on_each_pair's_order": {"agree": 3, "disagree": 0}, "mean_difference": 0.04, "mean_absolute_difference_as_percent_of_the_mean_size": 0.4, "mean_absolute_difference_in_changes_between_members_as_percent_of_their_mean_size": 4.6}}}, {"quantity": "the threshold at 0 K of dissociative attachment, with the electron on what remains, in eV", "methods_and_checks": ["A threshold is the least energy that an electron has to bring for the parts at rest, with no barrier or resonance calculated, and a negative one means that the step gives out energy. Single points in PySCF, in a triple-zeta basis with diffuse functions (quadruple zeta for CCSD(T)), on ωB97X-D3(BJ) structures, with a shared spin–orbit shift and, unless the value is vertical, zero-point energy. A member may never have been made. Each ion has the lowest form that any start reached. Other isomers weren't searched for, and may lie lower. Thresholds of attachment aren't checked against measurements."], "members": [{"member": "e⁻ + AlCpH2 → AlH2⁻ + Cp (X = H)", "ωB97M-V": 2.39, "PBE0-D3(BJ)": 2.34, "r²SCAN-D4": 2.32, "B2GP-PLYP-D3(BJ)": 2.45, "CCSD(T)": 2.3}, {"member": "e⁻ + AlCpMe2 → AlMe2⁻ + Cp (X = Me)", "ωB97M-V": 2.59, "PBE0-D3(BJ)": 2.54, "r²SCAN-D4": 2.51, "B2GP-PLYP-D3(BJ)": 2.58, "CCSD(T)": 2.44}, {"member": "e⁻ + AlCpCl2 → AlCl2⁻ + Cp (X = Cl)", "ωB97M-V": 1.09, "PBE0-D3(BJ)": 1.14, "r²SCAN-D4": 1.15, "B2GP-PLYP-D3(BJ)": 1.16, "CCSD(T)": 1.08}], "agreement": {"margin": 0.05, "all methods": {"on_each_member's_sign": {"agree": 3, "disagree": 0}, "on_each_pair's_order": {"agree": 3, "disagree": 0}}, "PBE0-D3(BJ) against ωB97M-V": {"on_each_member's_sign": {"agree": 3, "disagree": 0}, "on_each_pair's_order": {"agree": 3, "disagree": 0}, "mean_difference": -0.0167, "mean_absolute_difference_as_percent_of_the_mean_size": 2.5, "mean_absolute_difference_in_changes_between_members_as_percent_of_their_mean_size": 6.7}, "r²SCAN-D4 against ωB97M-V": {"on_each_member's_sign": {"agree": 3, "disagree": 0}, "on_each_pair's_order": {"agree": 3, "disagree": 0}, "mean_difference": -0.03, "mean_absolute_difference_as_percent_of_the_mean_size": 3.5, "mean_absolute_difference_in_changes_between_members_as_percent_of_their_mean_size": 9.3}, "B2GP-PLYP-D3(BJ) against ωB97M-V": {"on_each_member's_sign": {"agree": 3, "disagree": 0}, "on_each_pair's_order": {"agree": 3, "disagree": 0}, "mean_difference": 0.04, "mean_absolute_difference_as_percent_of_the_mean_size": 2.3, "mean_absolute_difference_in_changes_between_members_as_percent_of_their_mean_size": 5.3}, "CCSD(T) against ωB97M-V": {"on_each_member's_sign": {"agree": 3, "disagree": 0}, "on_each_pair's_order": {"agree": 3, "disagree": 0}, "mean_difference": -0.0833, "mean_absolute_difference_as_percent_of_the_mean_size": 4.1, "mean_absolute_difference_in_changes_between_members_as_percent_of_their_mean_size": 9.3}}}]}